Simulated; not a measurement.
{"formula": "Pb4ZrTi3O12", "space_group": "I4mm", "property": "point defect", "of": {"defect": "N on O's site", "site": ["O", "8d", 0.2482, 0, 0.8185]}, "method": {"name": "r²SCAN supercell at one k-point, searched from several starting structures in PBEsol, corrected for its size, and set against HSE06's band edges", "program": "VASP 6.6.1, with our DFT code for the band edges and the permittivity, and pydefect 0.10.1 for the correction", "known_error": "Twenty-four acceptors' levels were 0.26 eV from measured ones on average, and mostly too deep; formation energies were 0.5 eV off for Schottky and Frenkel pairs, nearly all in halides, and a like calculation of neutral oxygen vacancies was 0.8 eV off."}, "notes": ["Charges from +1 to −1 were calculated, in a supercell of 80 atoms whose images lie 11.1 Å apart. There, at one mean-value k-point, away from Γ, VASP relaxed ten defect structures with PBEsol, and then, with r²SCAN, the best at each charge that the defect held. A relaxation stops, often at its first step in the second functional, once it is predicted to gain under 4 meV more in the first or 8 meV in the second, and that gain is counted. One that runs out of steps may have up to 50 meV left. The size correction (after Kumagai and Oba) uses a static permittivity of 20 to 99 by axis. Of three sites it is on the one that is lowest at a charge of −1, by 0.18 and 0.27 eV in PBEsol. Its other charges were started only there, and on another site its levels may differ. Of the five sites that O has, only three were calculated.", "N₂ and O₂ are taken as no richer than at 1000 K and 1 bar, and all else is at 0 K.", "The remaining notes are on the crystal's structure and ground state.", "The gap in r²SCAN is typically 20 to 30% too narrow, by our tests."], "caution": "Some of these results are doubtful; see the notes after them.", "values": {"host_band_gap_eV": 3.33, "stable_charges": [1, 0, -1], "transition_levels": [{"charges": "+1/0", "above_valence_band_eV": 0.64, "below_conduction_band_eV": 2.69}, {"charges": "0/-1", "above_valence_band_eV": 0.72, "below_conduction_band_eV": 2.6}], "formation_energy_with_fermi_level_at_valence_band_top_eV": {"+1": 2.82, "0": 3.46, "-1": 4.18}, "formation_energy_with_fermi_level_in_mid_gap_eV": 2.52, "growth_for_these_energies": {"favours_the_defect": "most", "chemical_potentials_from_elements_at_0_K_eV": {"N": -1.03, "O": -2.5}, "in_equilibrium_with": ["the phases into which the crystal would decompose, in its place", "N₂ gas at 1000 K and 1 bar", "elemental Pb", "solid ZrO₂ from the Materials Project", "solid PbTiO₃ from the Materials Project"]}, "unpaired_electrons": {"+1": 2, "0": 1, "-1": 0}, "capture_of_a_carrier": {"charge_before": 0, "captures": "electron", "zero_phonon_line_eV": 2.6, "relaxation_energy_eV": 0.99, "mean_phonon_energy_meV": 54, "huang_rhys_factor": 18.2, "classical_barrier_to_nonradiative_capture_eV": 0.66, "emission_peak_if_radiative_eV": 1.61, "emission_width_at_300_K_eV": 0.62}}, "structure": {"cell": {"a": 7.869, "c": 8.669}, "sites": [["Pb", "8c", 0.241, 0.241, 0], ["Zr", "2a", 0, 0, 0.2853], ["Ti", "2a", 0, 0, 0.7703], ["Ti", "4b", 0, 0.5, 0.2744], ["O", "2a", 0, 0, 0.0594], ["O", "2a", 0, 0, 0.5675], ["O", "4b", 0, 0.5, 0.0734], ["O", "8d", 0.2482, 0, 0.8185], ["O", "8d", 0.2601, 0, 0.3261]], "relaxed_in": "r²SCAN", "starting_structure": "an ordered model of a disordered alloy, made by putting other elements into a structure from the Materials Project or the Crystallography Open Database and relaxing it with the learned potential PET-OMat"}, "ground_state": {"method": "r²SCAN", "program": "our DFT code", "energy_above_hull_meV_per_atom": 17, "magnetic_order": "none"}, "notes_on_the_results": {"notes": ["Aligned by the mean electrostatic potential, HSE06's valence-band top lies 0.39 eV below r²SCAN's, and its conduction-band bottom 0.53 eV above r²SCAN's, whose gap is 2.41 eV with the supercell's settings. These values leave out spin–orbit coupling, which narrows the ground state's gap by 0.02 eV. Unless it is said below, a deep level stays put while those edges move, so its depth changes by that edge's shift.", "At a charge of −1, it has 2 Ti at 1.94 Å, where O had 2 Ti at 2.01 Å. At a charge of 0, with one unpaired electron and 59% of the atoms' spin on one N, it has 2 Ti at 2.05 Å, where O had 2 Ti at 2.01 Å. At a charge of +1, with two unpaired electrons and 65% of the atoms' spin on one N, it has 2 Ti at 2.14 Å, where O had 2 Ti at 2.01 Å.", "These energies put the crystal 17 meV per atom above its competing phases of other formulas, which is within the functional's error, so it is taken as level with them, which narrows the chemical potentials' range or fixes them.", "At a charge of 0 the defect can capture an electron from the conduction-band bottom, which frees 2.60 eV. The atoms then move, by 2.7 amu^½ Å in mass-weighted distance, and give 0.99 eV to phonons, so the emission peaks at 1.61 eV. Of that relaxation, 0.30 eV is the correction for the cell's size, mostly for the ions' polarisation beyond it. The motion and its forces are only those within the cell. By the forces that set off that motion, the phonons' mean energy is 54 meV, and so the Huang–Rhys factor is 18. That makes the band 0.55 eV wide at half its height in the cold, and 0.62 eV at 300 K. The two states' parabolas cross 0.66 eV up, which is the classical barrier to capture without light. Any error in HSE06's gap passes into these energies. Stiff modes rule the phonons' mean energy, so the Huang–Rhys factor is a lower bound. The electron is taken from its band's edge, though by this method it first traps itself in this crystal, by 0.26 eV, which would lower the zero-phonon line by as much. In our tests in GaN, this method's emission peaks were 0.15 to 0.9 eV too low.", "The charge 0 is stable by only 0.04 eV, which is within this method's error, so it may not be stable at all. Each charge's spin was chosen in PBEsol, at a k-point that splits degenerate levels, so a higher one may be the true one. Only the nearest neighbours are listed, so longer bonds may be left out. In such a compound of Pb and Ti, HSE06's gap may be too wide as well as too narrow, and the levels' depths err with it. The edges' error also passes into the formation energies of charged states, and of those with a shallow or localised carrier."]}, "run_times": {"this_property": ["Our DFT code, r²SCAN single point (20 atoms, 32 k-points): 10 s on 4 vCPUs (AMD EPYC).", "Our DFT code, HSE06 single point (20 atoms, 32 k-points): 41 s on 16 vCPUs (AMD EPYC).", "Our DFT code, r²SCAN single point with band energies (20 atoms, 4×4×4 k-mesh, bands at 4 k-points): 15 s on 4 vCPUs (AMD EPYC).", "Our DFT code, r²SCAN DFPT Γ-point phonons, permittivity and Born charges with their ground state (20 atoms, 75 k-points, 75-point k-mesh for the density and further k-points of its own for the field's response): 69 s on 16 vCPUs (AMD EPYC).", "Our DFT code, r²SCAN DFPT Γ-point phonons with their ground state (20 atoms, 6×6×6 k-mesh): 2.3 min on 16 vCPUs (AMD EPYC).", "pydefect, finite-size charge corrections, 16 runs: 2 to 4 s each on 4 vCPUs, summing to 49 s.", "Its runs, timed or not, include those on the perfect crystal, and any on an element, but not those behind its hull of competing phases."]}}